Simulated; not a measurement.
{"formula": "SrRh2Si2", "space_group": "Fddd", "property": "electric field gradients and quadrupole couplings", "method": {"name": "r²SCAN", "program": "dft", "known_error": "In our tests on 74 crystals, 83 quadrupole couplings of various elements lay typically 10% from the measured ones, and within 25% four times in five, though small ones can be far off."}, "notes": ["The gradients are for atoms at rest. Vzz is the tensor's principal value of largest size. A coupling is the size of eQVzz/h, for the isotope's tabulated quadrupole moment Q (Stone, IAEA, INDC(NDS)-0833, 2021)."], "caution": "Some of these results are doubtful; see the notes after them.", "values": {"sites": {"Sr": {"Vzz_1e21_V_per_m2": 4.27, "asymmetry": 0.38, "Vzz_axis": "along c", "isotope": "87Sr", "quadrupole_coupling_size_MHz": 31.5, "highest_NQR_line_MHz": 5.19}, "Rh": {"Vzz_1e21_V_per_m2": 1.34, "asymmetry": 0.76}, "Si": {"Vzz_1e21_V_per_m2": 5.99, "asymmetry": 0.64}}}, "structure": {"origin_choice": 2, "cell": {"a": 6.043, "b": 10.112, "c": 12.563}, "sites": [["Sr", "8a", 0.125, 0.125, 0.125], ["Rh", "16g", 0.125, 0.125, 0.5051], ["Si", "16f", 0.125, 0.444, 0.125]], "relaxed_in": "r²SCAN", "starting_structure": "a calculated one from the Alexandria database"}, "ground_state": {"method": "r²SCAN", "program": "dft", "energy_above_hull_meV_per_atom": 30, "magnetic_order": "none"}, "notes_on_the_results": {"notes": ["At Rh and Si, a coarser mesh of k-points may change the gradient by up to a quarter, or by 0.04 × 10²¹ V/m² where it is small.", "The remaining notes are on the crystal's structure and ground state.", "The crystal lies 30 meV per atom above another structure of this formula, one built by analogy with a form of SrRh₂Ge₂, in space group I4/mmm."]}, "run_times": {"this_property": ["r²SCAN single point with electric field gradients, 2 runs (10 atoms): 6 s (1,024 k-points) and 16 s (2,048 k-points) on 16 vCPUs (AMD EPYC)."]}}